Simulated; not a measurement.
{"formula": "Zr6ZnAl", "space_group": "P4/mmm", "property": "relaxed structure and formation energy", "method": {"name": "r²SCAN", "program": "dft", "known_error": "On alloys and other crystals with few anions or none in our tests, it missed measured formation enthalpies by 0.05 eV per atom and volumes by 1.5% on average. Its competing phases and elements may have used any of our builds. Put on one zero, their energies agreed within 0.13 meV per atom in nine of ten, but about one magnetic run in fifty ended in another state."}, "notes": ["A learned potential took the relaxation's first steps, and DFT finished it. No distortion of lower symmetry was looked for, except any that an order of spins or orbitals brings, so the crystal may be unstable against one.", "The hull is built from a list of measured and predicted phases of these elements, in the same method. Most of those were relaxed by a learned potential and then loosely by DFT, which in a few left the potential's cell as it was.", "In our tests the cohesive energies of 22 transition metals missed by 0.4 eV per atom on average, and a compound carries its elements' errors in proportion.", "The states at the Fermi level are averaged over about 0.1 eV.", "A label such as Zr1 counts that element's sites, in the structure's order.", "The formation energy is relative to ω-Zr (lower in r²SCAN than its usual form), hcp Zn and fcc Al.", "Our list of phases has no other structure of this formula, so none was compared."], "values": {"formation_energy_eV_per_atom": -0.224, "energy_above_hull_meV_per_atom": 11, "cohesive_energy_eV_per_atom": 5.12, "band_gap_eV": 0.0, "states_at_fermi_level_per_eV_per_atom": 0.88, "unenhanced_sommerfeld_coefficient_mJ_per_K2_per_mol_of_atoms": 2.08, "density_g_per_cm3": 6.41, "volume_Å3_per_atom": 20.73, "magnetic_order": "none", "dimensions_of_bonding": 3, "is_polar": false, "nearest_neighbours_Å": {"Zr–Al": 3.08, "Zr–Zn": 3.08, "Zr–Zr": 3.08}, "neighbours": {"Zr1": "8 Zr at 3.08 Å and 4 Zn at 3.08 Å [cuboctahedron]", "Zr2": "4 Al at 3.08 Å and 8 Zr at 3.09 Å [cuboctahedron]", "Zr3": "8 Zr (6 at 3.08 and 2 at 3.09 Å), 2 Zn at 3.08 Å and 2 Al at 3.09 Å [cuboctahedron]", "Zn": "12 Zr at 3.08 Å [cuboctahedron]", "Al": "12 Zr (4 at 3.08 and 8 at 3.09 Å) [cuboctahedron]"}, "lowest_mixture_of_other_formulas": [{"formula": "Zr3Al", "space_group": "Pm-3m", "share_of_atoms": 0.5, "formation_energy_eV_per_atom": -0.309, "structure_is_from": "the Materials Project"}, {"formula": "ZrZn", "space_group": "Pm-3m", "share_of_atoms": 0.25, "formation_energy_eV_per_atom": -0.322, "structure_is_from": "the Materials Project"}, {"formula": "Zr", "share_of_atoms": 0.25}], "energy_above_that_mixture_meV_per_atom": 11}, "structure": {"cell": {"a": 4.363, "c": 8.713}, "sites": [["Zr", "1a", 0, 0, 0], ["Zr", "1b", 0, 0, 0.5], ["Zr", "4i", 0, 0.5, 0.2493], ["Zn", "1c", 0.5, 0.5, 0], ["Al", "1d", 0.5, 0.5, 0.5]], "relaxed_in": "r²SCAN", "before_relaxation": {"source": "a guess, made by putting other elements into a known structure and scaling its cell", "space_group": "P4/mmm", "cell": {"a": 4.366, "c": 8.709}, "sites": [["Zr", "1a", 0, 0, 0], ["Zr", "1b", 0, 0, 0.5], ["Zr", "4i", 0, 0.5, 0.2411], ["Zn", "1c", 0.5, 0.5, 0], ["Al", "1d", 0.5, 0.5, 0.5]]}}, "notes_on_the_results": {"notes": ["No lower state came from starting with parallel or opposed spins."]}, "run_times": {"relaxation_and_ground_state": ["The learned potential PET-MAD, first guess at the structure, which DFT may not use (8 atoms): 13 s on 4 vCPUs (AMD EPYC).", "r²SCAN single point, 12 runs (8 atoms): from 7 s (192 k-points, light settings) to 19 s (192 k-points, spin-polarised, light settings) on 4 vCPUs (AMD EPYC), summing to 2.7 min.", "r²SCAN relaxation (8 atoms, 216 k-points, 4 steps): 15 s on 4 vCPUs (AMD EPYC).", "r²SCAN single point with band energies (8 atoms, 294 k-points, bands at 144 k-points): 16 s on 4 vCPUs (AMD EPYC).", "Together these used 14 vCPU-minutes."]}}